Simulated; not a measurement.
{"formula": "AgF3", "space_group": "Pnma", "property": "band gap and magnetic moments under pressure", "method": {"name": "r²SCAN, from cells of slightly less and more volume with the shape and atoms relaxed, at 0 K", "program": "dft", "known_error": "In our tests of r²SCAN on nine mostly stiff crystals without moments, the gap's dE/d ln V was on average 1.0 eV from the measured one and its dE/dP 7 meV per GPa, though a soft crystal's error per GPa can be many times that, and those tests say nothing of a magnet's slopes."}, "notes": ["The remaining notes are on the crystal's structure and ground state.", "r²SCAN can choose the wrong magnetic order, or give one to a crystal that really has none."], "caution": "Some of these results are doubtful; see the notes after them.", "values": {"gap_slope_with_pressure_meV_per_GPa": null, "gap_slope_with_log_volume_eV": null, "least_direct_gap_slope_with_log_volume_eV": -1.62, "log_moment_slope_with_log_volume": -2.85, "hydrostatic_bulk_modulus_GPa": 12.8}, "structure": {"cell": {"a": 5.692, "b": 7.921, "c": 5.509}, "sites": [["Ag", "4a", 0, 0, 0], ["F", "4c", 0.0149, 0.25, 0.0894], ["F", "8d", 0.2076, 0.0446, 0.7047]], "relaxed_in": "r²SCAN", "starting_structure": "a calculated one from the Alexandria database"}, "ground_state": {"method": "r²SCAN", "program": "dft", "energy_above_hull_meV_per_atom": 0, "band_gap_eV": 0.61, "magnetic_order": "antiferromagnetic"}, "notes_on_the_results": {"notes": ["With 2% less and more volume (steps of 0.02 in ln V), and the shape and atoms relaxed, in the same magnetic order, the pressure changes by +0.27 and −0.24 GPa, which is a bulk modulus of 12.8 GPa. Each 1% of volume changes a by 0.13%, b by 0.31% and c by 0.56%.", "The r²SCAN gap changes by +64 meV when squeezed and by −73 meV when stretched. Those make no single slope. The squeezed side alone gives a dE/d ln V of −3.21 eV and the stretched side −3.63, and neither counts as a result.", "The least direct gap changes by +30 meV when squeezed and by −34 meV when stretched, so its dE/d ln V is −1.62 eV and its dE/dP is 126.7 meV per GPa.", "The integral of the spin density's size, which is 0.23 μB per atom, changes by +5.39% when squeezed and by −6.01% when stretched, so d ln m/d ln V is −2.85.", "The remaining notes are on the crystal's structure and ground state.", "Without a U, the gap in r²SCAN of a compound with moments on an open d shell can be several times too narrow."]}, "run_times": {"this_property": ["r²SCAN relaxation in a fixed cell, 6 runs (16 atoms, 150 k-points, spin-polarised): from 20 s (2 steps) to 39 s (4 steps) on 16 vCPUs (AMD EPYC), summing to 2.6 min.", "r²SCAN single point with band energies, 3 runs (16 atoms, 150 k-points, spin-polarised): from 21 s (bands at 61 k-points) to 29 s (bands at 81 k-points) on 16 vCPUs (AMD EPYC), summing to 71 s.", "Together these used 60 vCPU-minutes."]}}